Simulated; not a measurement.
{"film": "amorphous SiO₂", "gas": "Ar", "method": "Plane-wave PAW DFT in VASP 6.6.1, at Γ, in fixed periodic cells with one neutral molecule or atom of the gas. The learned potential PET-MAD-S 1.6, with D3, proposed the sites and paths, and chose the optimiser's steps. Any structure here was then relaxed on r²SCAN+rVV10's own forces, with a cutoff of 400 eV and VASP's standard PAW datasets for most non-metals. Those settings also gave the vibrations, and leave multiple bonds such as N₂'s about 1% too long. Energies are single points at those structures, with more accurate datasets and a cutoff of 600 eV, in r²SCAN+rVV10, rev-vdW-DF2, PBE0-D3(BJ) and r²SCAN. The last lacks long-range dispersion, and any of them may prefer another site or path than the first's. Spin is assumed to be absent. Energies have no zero-point or thermal term, unless they say so.", "cells": "The film is modelled by 6 periodic cells, with no surface, which were chosen from 12 for a low energy, a wide gap and few dangling bonds. First the learned potential PET-MAD-S 1.6 quenched them from the melt at a median of about 80 K/ps, with springs to keep hot anions from pairing. r²SCAN, in an earlier build of our DFT code, then aged each by keeping whichever of over 100 local disturbances lowered it, and r²SCAN+rVV10 relaxed it to zero stress. This case tried 5 of them, with their atoms relaxed again in VASP.", "check_against_measurements": "This case is in a set that passed. r²SCAN+rVV10's medians, with zero-point energy, were compared with measurements by marks that were set beforehand. For He, Ne, H₂, O₂, Ar and N₂ in plain, melt-quenched amorphous SiO₂ they're 0.07 eV from silica glass's heats of solution on average, and five bind too strongly. That passes the mark of 0.1 eV, but is 64% of their mean size, so it shows little more than that they're small. SiO₂ of ordinary density that was built by bond switching does the same.", "known_errors": "These are in r²SCAN+rVV10, with percentages of the values' mean size. A case's cells scatter by 0.12 eV (33%) on average, as a standard deviation, so a median of five is itself rough. In cells of 22 films, nearly all of light elements, eight k-points, relaxing at the final settings, or single points in a second code (our DFT code) each moved the value by at most 0.006 eV (under 2%) on average, as did eight copies of the cell with one molecule, in the learned potential. A harder search from another seed found a site more than 0.05 eV lower in 1 of 30 cells, by 0.38 eV (57% of that one).", "film_alone": {"atoms_in_a_cell": {"O": 72, "Si": 36}, "density_g_per_cm3": 2.27, "median_gap_at_Γ_eV": {"r²SCAN+rVV10": 6.23, "rev-vdW-DF2": 5.43, "PBE0-D3(BJ)": 8.24, "r²SCAN": 6.36}}, "definitions": "A cell's energy of solution is that of moving one molecule or atom from the vacuum to the lowest site found in that cell, and is negative where it binds. The gas has to stay whole, with no new covalent bond, though it may bind to a metal's ion, and H₂O, NH₃, HF and H₂ to any cation. The potential relaxed it from dozens of starts in each cell, and r²SCAN+rVV10 from the lowest few of those. A real film also has rare sites that cells so small lack, which could hold the first of a gas more tightly. The gas's vibrations are harmonic, with the film held. One whose force constant is negative or under 0.05 eV/Å² is listed as soft, and is raised to that wherever it's used. The film's strain energy is that of its atoms as they stand, with the gas taken away, minus the relaxed film's. Two of the film's atoms count as bonded up to 0.33 Å beyond their covalent radii's sum, but not a metal to a metal, Si or Ge, nor two cations that only share an edge. A bond is listed as broken or made only if their distance also changes by more than 0.5 Å.", "cells_with_a_value": 5, "median_energy_of_solution_eV": {"r²SCAN+rVV10": -0.25, "rev-vdW-DF2": -0.22, "PBE0-D3(BJ)": -0.22, "r²SCAN": -0.08}, "methods_with_dispersion_agree": {"on_the_sign": true, "spread_eV": 0.03, "as_a_percent_of_r²SCAN+rVV10's": 12}, "r²SCAN+rVV10's_median_with_the_gas's_zero-point_energy_eV": -0.24, "by_cell": {"cell 1": {"energy_above_the_free_gas_eV": {"r²SCAN+rVV10": -0.25, "rev-vdW-DF2": -0.19, "PBE0-D3(BJ)": -0.21, "r²SCAN": -0.05}, "r²SCAN+rVV10": {"zero-point_energy_above_the_free_gas's_eV": 0.01, "gas's_wavenumbers_per_cm": ["soft", 70, 90], "nearest_contacts_Å": "Ar···O 3.15, Ar···O 3.16, Ar···O 3.22, Ar···O 3.32, Ar···O 3.45, Ar···O 3.59", "gas's_Bader_charge": 0.0, "from_its_centre_to_the_untouched_film's_nearest_atom_Å": 3.12, "film's_largest_move_Å": "O 0.05", "film's_strain_energy_eV": 0.0, "film's_bonds_changed": "none", "film's_atoms_within_4_Å_of_that_centre": "O 2.14 2.25 -0.53; O -2.83 -0.36 -1.36; O 0.10 -2.58 1.93; O 2.00 1.76 1.97; O 0.11 -3.40 -0.56; O 2.29 -2.70 0.61; O -1.48 -2.31 -2.35; Si 0.89 -3.46 0.83; O -2.59 -2.63 -0.01; O -2.71 1.24 2.18; O 2.64 -0.80 2.45; Si -2.79 -1.96 -1.47; O -1.84 -1.07 3.10; O 1.49 1.65 -3.11; Si 2.28 0.63 3.09; Si 2.53 2.86 0.92; O -3.43 1.94 -0.22; Si 3.33 -1.70 1.30"}}, "cell 2": {"energy_above_the_free_gas_eV": {"r²SCAN+rVV10": -0.28, "rev-vdW-DF2": -0.28, "PBE0-D3(BJ)": -0.28, "r²SCAN": -0.1}, "r²SCAN+rVV10": {"zero-point_energy_above_the_free_gas's_eV": 0.0, "gas's_wavenumbers_per_cm": ["soft", "soft", 30], "nearest_contacts_Å": "Ar···O 3.56, Ar···O 3.58, Ar···O 3.59, Ar···O 3.81, Ar···O 3.84, Ar···O 3.85", "gas's_Bader_charge": 0.0, "from_its_centre_to_the_untouched_film's_nearest_atom_Å": 3.56, "film's_largest_move_Å": "O 0.00", "film's_strain_energy_eV": 0.0, "film's_bonds_changed": "none", "film's_atoms_within_4_Å_of_that_centre": "O -1.37 3.27 -0.26; O 0.32 -1.02 -3.42; O 2.17 -2.34 1.63; O -0.06 -2.31 3.03; O 3.09 2.26 0.34; O -0.69 -3.68 0.89; O -3.48 1.78 -0.42; O -2.59 -2.16 2.06; O 1.14 3.68 -0.97"}}, "cell 3": {"energy_above_the_free_gas_eV": {"r²SCAN+rVV10": -0.29, "rev-vdW-DF2": -0.25, "PBE0-D3(BJ)": -0.26, "r²SCAN": -0.09}, "r²SCAN+rVV10": {"zero-point_energy_above_the_free_gas's_eV": 0.01, "gas's_wavenumbers_per_cm": [30, 50, 70], "nearest_contacts_Å": "Ar···O 3.30, Ar···O 3.43, Ar···O 3.46, Ar···O 3.47, Ar···O 3.48, Ar···O 3.48", "gas's_Bader_charge": 0.0, "from_its_centre_to_the_untouched_film's_nearest_atom_Å": 3.28, "film's_largest_move_Å": "O 0.03", "film's_strain_energy_eV": 0.0, "film's_bonds_changed": "none", "film's_atoms_within_4_Å_of_that_centre": "O -1.36 1.36 -2.68; O 1.14 -0.17 3.23; O 2.37 2.35 -0.90; O -2.30 -1.20 -2.30; O -1.96 0.16 2.87; O 2.71 -1.44 1.65; O 0.49 -2.59 2.32; O -1.85 -2.96 -0.53; O 1.32 -2.18 -2.47; O 3.55 0.07 -0.53; Si -1.70 -0.08 -3.29; Si 1.67 -1.64 2.87; O -3.24 -1.42 1.19; O -3.46 1.21 1.02; Si -3.31 -0.05 2.01"}}, "cell 4": {"energy_above_the_free_gas_eV": {"r²SCAN+rVV10": -0.25, "rev-vdW-DF2": -0.22, "PBE0-D3(BJ)": -0.22, "r²SCAN": -0.08}, "r²SCAN+rVV10": {"zero-point_energy_above_the_free_gas's_eV": 0.01, "gas's_wavenumbers_per_cm": ["soft", 40, 70], "nearest_contacts_Å": "Ar···O 3.40, Ar···O 3.42, Ar···O 3.43, Ar···O 3.44, Ar···O 3.47, Ar···O 3.58", "gas's_Bader_charge": 0.0, "from_its_centre_to_the_untouched_film's_nearest_atom_Å": 3.38, "film's_largest_move_Å": "O 0.03", "film's_strain_energy_eV": 0.0, "film's_bonds_changed": "none", "film's_atoms_within_4_Å_of_that_centre": "O 3.25 0.93 -0.32; O -3.41 -0.13 0.16; O 1.53 3.06 -0.20; O -1.19 1.41 -2.91; O -2.35 -1.75 1.86; O -2.48 -2.48 -0.70; Si 2.75 2.27 0.49; O -0.07 -1.92 3.05; O 2.34 1.89 1.99; Si -3.19 -1.69 0.50; O -0.21 -0.95 -3.54"}}, "cell 5": {"energy_above_the_free_gas_eV": {"r²SCAN+rVV10": -0.22, "rev-vdW-DF2": -0.15, "PBE0-D3(BJ)": -0.16, "r²SCAN": -0.01}, "r²SCAN+rVV10": {"zero-point_energy_above_the_free_gas's_eV": 0.01, "gas's_wavenumbers_per_cm": [40, 70, 110], "nearest_contacts_Å": "Ar···O 3.10, Ar···O 3.13, Ar···O 3.22, Ar···O 3.29, Ar···O 3.31, Ar···O 3.35", "gas's_Bader_charge": 0.0, "from_its_centre_to_the_untouched_film's_nearest_atom_Å": 3.05, "film's_largest_move_Å": "O 0.06", "film's_strain_energy_eV": 0.01, "film's_bonds_changed": "none", "film's_atoms_within_4_Å_of_that_centre": "O -0.06 0.98 -2.94; O 0.67 -0.39 3.03; O -1.75 -0.92 2.54; O 0.86 -2.83 -1.43; O -2.52 1.00 -1.90; O 3.28 -0.03 -0.69; O -1.23 3.11 -1.06; Si 2.03 0.50 2.87; O 2.97 -0.38 1.92; O 1.94 2.02 2.23; Si -2.63 2.31 -0.98; O -3.05 2.02 0.55; O 2.25 1.87 -2.27; Si -1.64 0.93 -3.26; Si 3.59 -0.99 0.56; Si -0.51 -1.38 3.49; O 3.00 -2.42 0.15; Si 3.41 1.48 -1.23"}}}, "run_times": ["r²SCAN+rVV10 relaxation and vibrations of the free gas, in VASP (1 atoms): 98 s on 16 vCPUs (Intel Xeon).", "single points in r²SCAN+rVV10, then rev-vdW-DF2, then r²SCAN, then PBE0-D3(BJ), in VASP, 16 runs (1 to 109 atoms): 177 to 1,698 s each on 16 vCPUs (AMD EPYC, Intel Xeon).", "r²SCAN+rVV10 relaxation of the film alone, in VASP, 9 runs (108 atoms): 171 to 869 s each on 16 vCPUs (AMD EPYC, Intel Xeon).", "the search for sites and paths with the learned potential PET-MAD-S 1.6, 5 runs (109 atoms): 589 to 1,774 s each on 16 vCPUs (AMD EPYC, Intel Xeon).", "r²SCAN+rVV10 relaxation of the gas at a site, in VASP, 17 runs (109 atoms): 123 to 445 s each on 16 vCPUs (AMD EPYC, Intel Xeon).", "r²SCAN+rVV10 search for the saddle at a top, in VASP, 5 runs (109 atoms): 345 to 501 s each on 16 vCPUs (AMD EPYC, Intel Xeon).", "r²SCAN+rVV10 relaxations from both sides of the highest top, in VASP, 5 runs (109 atoms): 1,091 to 2,162 s each on 16 vCPUs (AMD EPYC, Intel Xeon).", "single points in r²SCAN+rVV10, in VASP, 10 runs (108 atoms): 225 to 325 s each on 16 vCPUs (AMD EPYC, Intel Xeon).", "r²SCAN+rVV10 vibrations of the gas in the held film, in VASP, 10 runs (109 atoms): 383 to 576 s each on 16 vCPUs (AMD EPYC)."]}